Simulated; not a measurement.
{"formula": "Na3AsSe4", "space_group": "I-43m", "property": "orbital make-up of the electronic states", "method": {"name": "r²SCAN+rVV10, with Löwdin's projections of the states", "program": "our DFT code", "known_error": "In our tests on 61 crystals, our DFT code and VASP agreed within 0.05 eV on a centre and 1 point on a share nine times in ten, but another choice of orbitals often changes a share by 10 to 60% of itself, and typically moves a centre by 0.1 eV, or by 0.3 for an early metal's d and 0.7 for a metal's p."}, "notes": ["Our DFT code projects the states on free atoms' orbitals, made orthogonal by Löwdin's method, and our own script averages over energy, so counts and shares are approximate.", "A shell's centre is the mean energy of the middle 80% of its filled states, over all its element's atoms, and its marks are the means around their 10% and 90% points. Its count includes its share of the bonds, so a formally empty shell has one too.", "Energies are from the valence-band top, and states are counted down to −17 eV. A shell may have gaps between its marks, so its centre is a mean and needn't be a level. Weight in a distant band can pull a mark far out, and the centre too.", "The shares of the highest filled and the lowest empty state are means over any states that are degenerate with them. Those within 0.3 eV can differ, since a flatter band nearby can outweigh that state.", "The rest of the states lies in shells that aren't named, such as most elements' outer s, or in no orbital, as between the atoms. Most metals' empty p shells aren't projected on, so their neighbours' counts and shares take in part of that weight.", "These states are calculated without spin–orbit coupling, which would split Se 4p."], "caution": "The crystal's structure or ground state is in some doubt; see the notes after the results.", "structure": {"cell": {"a": 7.302}, "sites": [["Na", "6b", 0, 0.5, 0.5], ["As", "2a", 0, 0, 0], ["Se", "8c", 0.1846, 0.1846, 0.1846]], "relaxed_in": "r²SCAN+rVV10", "starting_structure": "a calculated one, made by putting other elements into a structure from the Materials Project or the Crystallography Open Database and relaxing it with the learned potential PET-OMat"}, "values": {"filled_shells": {"As 4s": {"electrons_per_atom": 1.5, "centre_eV": -12.37, "lower_mark_eV": -15.0, "upper_mark_eV": -9.0}, "As 4p": {"electrons_per_atom": 2.9, "centre_eV": null, "lower_mark_eV": null, "upper_mark_eV": -3.5}, "Se 4p": {"electrons_per_atom": 4.7, "centre_eV": -1.93, "lower_mark_eV": -4.7, "upper_mark_eV": -0.5}}, "shares_within_0.3_eV_of_the_valence_band_top_percent": {"Se 4p": 99, "the rest": 1}, "shares_within_0.3_eV_of_the_conduction_band_bottom_percent": {"Se 4p": 64, "As 4s": 26, "the rest": 9}, "shares_of_the_highest_filled_state_percent": {"Se 4p": 100}, "shares_of_the_lowest_empty_state_percent": {"Se 4p": 63, "As 4s": 27, "the rest": 10}}, "ground_state": {"method": "r²SCAN+rVV10", "program": "our DFT code", "energy_above_hull_meV_per_atom": 0, "magnetic_order": "none"}, "notes_on_the_results": {"notes": ["Part of As 4p lies far down, among the s bands, which pull its lower mark down to −12.5 eV, and can pull its centre too, which comes out at −5.91 eV, so neither is given as a value.", "The remaining notes are on the crystal's structure and ground state.", "At its size, the gap in r²SCAN+rVV10 is typically 20 to 40% too narrow, by our tests, and can be under half the real one."]}, "run_times": {"this_property": ["Our DFT code, r²SCAN+rVV10 single point with density of states (8 atoms, 6×6×6 k-mesh, 11×11×11 k-mesh for the density of states): 11 s on 16 vCPUs (Intel Xeon)."]}}